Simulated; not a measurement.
{"step": "AlH(CH3)2* → AlH(CH3)* + CH3*", "covered_by": "Cl*, 6 in the cell, or 5.9 a nm²", "face": "RhAl(110)", "about": "Part of a network of reactions for the thermal atomic layer deposition of RhAl on itself. The slab was cut from the crystal at rev-vdW-DF2's lattice (a = 2.990 Å), and is 6.4 Å thick, with its lowest 50% of atoms held and Al and Rh outermost. In rev-vdW-DF2 it had the lowest surface energy of 8 endings of 5 low-index faces that aren't polar, each in its smallest cell, at chemical potentials midway between those of the film's equilibria with its two neighbouring solids. In rev-vdW-DF2's tests of this slab with Cl, CO and an adatom, a finer k-mesh than the energies' moved an energy of adsorption by up to 0.04 eV (2.3%), a wider cell (where the site was the same) by 0.009 eV (0.5%), and more held layers by 0.06 eV (3.7%), where the percentages are of those energies' mean size.", "method": "Plane-wave PAW DFT in our DFT code. rev-vdW-DF2 made the structures and vibrations, from starts that learned potentials proposed, and r²SCAN+rVV10, optB88-vdW and RPBE are single points on those structures. optB88-vdW is close kin to rev-vdW-DF2, so their agreement shows little. RPBE has no dispersion, so it binds large fragments too weakly, to the slab and to each other. A star marks what is adsorbed. Energies are electronic, with no zero-point energy unless they say so. PET-MAD ran with D3 dispersion. The slab is Al32Rh32, with its lowest 32 atoms held, in a cell of 1.01 nm² by 25 Å, with a dipole correction. Its k-mesh is 2×2 shifted for structures and 3×3 for energies, which are extrapolated from a Gaussian smearing of 0.2 eV. Each energy had a search for lower electronic states. rev-vdW-DF2's also tested for a magnet, and the other methods have spin only where it found one. In a bond or a structure the slab's atoms are marked (s) and the layer's (l), and z is from the slab's highest atom under the layer alone. Atoms count as bonded within 1.22 times the sum of their covalent radii plus 0.1 Å, and hollows of different stacking aren't told apart. Wavenumbers are with the slab held still, so by the reduced mass the stretch of a bond to one of its atoms is too low, by up to about half where that atom is much the lighter. The layer is held still too, so the stretch of a heavy atom's bond to one of its light atoms can be several times too low. The layer's copies are spectators, and whatever the equation names is added to them. Every structure has that same count, which stay whole on the slab but are arranged anew, and its energy is taken against the layer alone, as its own search arranged it, which needn't be the lowest way. What is added can squeeze the spectators into the rest of a small cell, which can cost more than on a wide face at this coverage. Only a metal atom that is added, bare or in a complex, may bond to spectators, and not if one of its ligands is their like. Any other bond to one counts as another species, and so as another step. Whether such a layer would form, or last at a process's temperature, isn't tested here. Each reactant and product is at its lowest found, in a cell of its own with the whole layer. But AlH(CH3)2* was sought by landing the free molecule, so a lower form may lie behind a barrier. A path may pass through such a form, and the values still count from the given one.", "the_layer_alone_in_rev-vdW-DF2": {"copies_by_their_bonds": {"Cl to 1 Al and 1 Rh": 4, "Cl to 1 Al and 2 Rh": 2}}, "search": "The learned potential PET-MAD began 18 scans and 40 guesses with the bonds half made, tried tops in 64 further arrangements of the spectators, and refined the lowest. DFT tried 3 of its lowest paths, and a lower one may exist. Moves between sites, of the spectators too, are taken to be faster than the step.", "known_errors": ["Against 15 barriers of small molecules on Ru, Rh, Ir and NiAl, derived from measurements (three are those of functionals that match molecular beams, one of them RPBE), the mean absolute error was 0.41 eV (46% of the mean size) in rev-vdW-DF2, 0.50 (55%) in r²SCAN+rVV10, 0.35 (39%) in optB88-vdW and 0.16 (18%) in RPBE. On average rev-vdW-DF2 put the 7 from the gas 0.56 eV (77%) too low, the 5 splittings on the surface 0.29 eV (31%) too low and the 3 recombinations 0.28 eV (22%) too high. In rev-vdW-DF2, 29 differences between them of over 0.2 eV (0.87 on average) were 58% off, and 86% had the right sign. So rev-vdW-DF2 missed our pass mark (0.2 eV and 25%, with differences under 50% off and 85% right in sign). RPBE met it. Trends between faces are barely tested. No measured case had a halogen, a precursor or a large ligand, or was on Mo or a silicide.", "In all 26 whole reactions that were checked against tabulated enthalpies (of metal halides, carbonyls and RuO₄), all four methods put the way from the gaseous precursor to the film too far uphill, by a mean 1.6 to 1.9 eV a molecule (47% to 57% of the mean size). Their spread doesn't show this error, and how it's shared among the steps is unknown.", "That check is of clean faces. Among spectators only two values were checked, water's binding among O on Ru and CO's barrier to burning among O on Rh (with 0.44 of a layer, against the measured 0.5), and the mean absolute error was 0.18 eV (20% of the mean size) in rev-vdW-DF2, 0.33 (37%) in r²SCAN+rVV10, 0.18 (21%) in optB88-vdW and 0.27 (30%) in RPBE. These are too few for a pass.", "A lower arrangement may exist. A fragment that is no step's reactant has seldom had such a start.", "Of 161 random states and tops on covered faces, a search twice as long from another seed found one lower by over 0.1 eV for 29 (18%), by 1.12 eV at most, and only a higher one for 25. It found one for 1 of the 2 that had none.", "In 14 random cases with no spin in the narrower cells, VASP's r²SCAN+rVV10 gave the saddles' heights over their two ends within 0.008 eV of this program's on average (1.0% of their mean size), and 0.04 eV at worst."], "outcome": "On the lowest proposed path DFT found no saddle, and its products relaxed straight back to the reactants. The path may rise further, so the barrier is a lower bound for it. The top is no stationary point: DFT relaxed it with its reacting coordinates held where PET-MAD's path was highest, and with springs on any other bond within the adsorbate that was about to part.", "top_above_the_reactants_eV": {"covered": {"rev-vdW-DF2": 0.37, "r²SCAN+rVV10": 0.41, "optB88-vdW": 0.35, "RPBE": 0.41, "range": "0.06 eV, 16% of their mean size (0.06 eV without RPBE)"}}, "top_above_the_free_molecule_eV": {"covered": {"rev-vdW-DF2": -1.85, "r²SCAN+rVV10": -2.14, "optB88-vdW": -1.75, "RPBE": -0.56, "range": "1.58 eV, 100% of their mean size (0.39 eV without RPBE)", "signs": "agree"}}, "top_above_the_products_eV": {"covered": {"rev-vdW-DF2": 0.45, "r²SCAN+rVV10": 0.42, "optB88-vdW": 0.44, "RPBE": 0.51, "range": "0.09 eV, 20% of their mean size (0.03 eV without RPBE)"}}, "reaction_energy_eV": {"covered": {"rev-vdW-DF2": -0.08, "r²SCAN+rVV10": -0.01, "optB88-vdW": -0.09, "RPBE": -0.1, "range": "0.09 eV, of values near zero (0.08 eV without RPBE)", "signs": "too near zero to tell"}, "clean": {"rev-vdW-DF2": -0.19, "r²SCAN+rVV10": -0.35, "optB88-vdW": -0.06, "RPBE": -0.05}}, "entrance": "PET-MAD pressed the molecule through the layer onto the slab and lifted it off in several ways, and DFT relaxed only the highest point of the lowest one or two, with the height of its centre held and springs that keep its bonds from stretching far, which can raise it. A point whose layer then moved by over 0.8 Å is passed over, so the easiest way in may be lower. It lay 4.2 Å from the slab, and at -0.32 eV against the free molecule in rev-vdW-DF2. So no clear barrier over the gas was seen, but the potential may hide one further in.", "rates": {"about": "By transition-state theory, at kT/h over the highest in free energy of the top and the two sides, with no tunnelling, diffusion or count of equivalent paths. Where two fragments meet, a constant is per site, and is to be multiplied by both coverages. The adsorbate's atoms vibrate harmonically on a rigid slab, with imaginary modes and those under 50 cm⁻¹ raised to that, which understates the entropy of what is loosely bound. They leave out the layer's own vibrations and the entropy of its arrangements.", "°C": [200, 300, 400], "forward": {"rev-vdW-DF2_zero_point_change_to_the_top_eV": -0.02, "rev-vdW-DF2_prefactor_over_the_top_at_300_°C_per_s": "2.5e+12", "log10_rate_constant_per_s": {"rev-vdW-DF2": [8.7, 9.3, 9.8], "r²SCAN+rVV10": [8.2, 9.0, 9.5], "optB88-vdW": [8.9, 9.5, 9.9], "RPBE": [8.2, 9.0, 9.5], "range": [0.7, 0.5, 0.4], "range_without_RPBE": [0.7, 0.5, 0.4]}}, "backward": {"rev-vdW-DF2_zero_point_change_to_the_top_eV": -0.03, "rev-vdW-DF2_prefactor_over_the_top_at_300_°C_per_s": "7.2e+11", "log10_rate_constant_per_s": {"rev-vdW-DF2": [7.4, 8.2, 8.7], "r²SCAN+rVV10": [7.6, 8.4, 8.9], "optB88-vdW": [7.4, 8.2, 8.7], "RPBE": [6.7, 7.6, 8.2], "range": [0.9, 0.8, 0.7], "range_without_RPBE": [0.2, 0.2, 0.2]}}, "from_the_gas": {"about": "Of an ideal gas that is trapped at every collision, and then either leaves or takes this step, on 15 sites a nm². It assumes a free way to where the path begins, which may be a ready hole in the layer, so the real chance may be orders of magnitude lower.", "collisions_per_site_and_s_at_10_Pa": [11000.0, 9600.0, 8900.0], "log10_chance_per_collision_if_the_way_in_is_free": {"rev-vdW-DF2": [0.0, 0.0, 0.0], "r²SCAN+rVV10": [0.0, 0.0, 0.0], "optB88-vdW": [0.0, 0.0, 0.0], "RPBE": [-1.1, -1.9, -2.5], "range": [1.1, 1.9, 2.5], "range_without_RPBE": [0.0, 0.0, 0.0]}}}, "in_rev-vdW-DF2": {"apart": {"AlH(CH3)2*": "Al to 2 Al and 2 Rh; C to 1 Rh; H to 1 Rh; Al to a spectator's Cl", "AlH(CH3)*": "Al to 2 Al and 2 Rh; H to 1 Rh; Al to a spectator's Cl", "CH3*": "C to 1 Rh"}, "along_the_path": {"before": {"eV_against_the_top_on_the_structures_mesh": -0.23, "parting_Al1–C6_Å": 2.38, "bonded": "Al to 2 Al and 2 Rh; C to 1 Rh; H to 1 Rh; Al to a spectator's Cl"}, "top": {"eV_against_the_top_on_the_structures_mesh": 0.0, "parting_Al1–C6_Å": 3.45, "bonded": "Al to 2 Al and 2 Rh; C to 1 Al and 1 Rh; H to 1 Rh; Al to a spectator's Cl"}}, "at_the_top": {"bonds_to_the_slab_Å": {"Al1–Rh(s)": [2.52, 2.63], "Al1–Al(s)": [2.88, 3.0], "C6–Al(s)": [2.16], "C6–Rh(s)": [2.5], "H10–Rh(s)": [1.66]}, "own_bonds_Å": {"Al1–C2": 1.96, "Al1–H10": 1.89}, "bader_charge_e": 0.59, "bader_charges_e": {"Al1": 2.09, "C2": -0.72, "C6": -0.6}, "work_function_eV": {"the_layer_alone": 5.65, "with_it": 5.29}, "wavenumbers_cm-1": "77 129 151 171 183 185 216 261 269 332 341 556 594 631 640 688 877 1165 1178 1330 1387 1395 1400 1682 2847 2938 2977 3015 3021 3022", "to_the_nearest_spectators_Å": ["Al1–Cl(l) 2.29", "H7–Cl(l) 2.40", "H7–Cl(l) 3.07"], "structure_Å": "Al1 0.00 0.00 1.95; C2 0.41 -0.93 3.63; H3 1.26 -0.45 4.14; H4 -0.46 -0.87 4.30; H5 0.66 -1.98 3.47; C6 -2.63 -2.22 1.69; H7 -2.97 -3.21 2.02; H8 -1.68 -2.01 2.20; H9 -3.36 -1.48 2.10; H10 1.10 1.46 1.49; Al(s) 1.73 -1.37 -0.07; Al(s) -1.78 1.12 -0.02; Rh(s) 0.90 1.11 -0.13; Rh(s) -0.81 -1.32 -0.17; Al(s) -3.46 -1.33 -0.09; Rh(s) -2.54 -3.67 -0.35; Cl(l) -1.90 1.19 2.43; Cl(l) -4.59 -4.98 1.88; Cl(l) -0.69 -5.26 1.84"}}, "notes": ["The clean face's top is no saddle."], "doubts": ["Some of these results are doubtful; see the notes after them."], "notes_on_the_results": {"doubts": ["On PET-MAD 14 of 56 starts of AlH(CH3)2* broke up, so it may split where it reaches the slab, as most of those starts put it in a ready hole in the layer. Its state is only the lowest that stayed whole.", "AlH(CH3)2* on the clean face is 0.44 eV higher in rev-vdW-DF2 in the lowest pose found with no bond past the usual limit.", "AlH(CH3)* on the clean face is 0.62 eV higher in rev-vdW-DF2 in the lowest pose found with no bond past the usual limit."]}, "run_times": ["a search for a fragment's layers with the learned potential PET-MAD (80 atoms): 2,173 s on 16 vCPUs (AMD EPYC).", "anneals by molecular dynamics, and relaxations with a learned potential, and not DFT (70 atoms): 98 s on one shared H100.", "relaxations with a learned potential, and not DFT (70 atoms): 1 s on one shared H100.", "rev-vdW-DF2 relaxation of a slab in our DFT code, 5 runs (70 atoms): 57 to 123 s each on 16 vCPUs (AMD EPYC, Intel Xeon).", "rev-vdW-DF2 single point on a slab in our DFT code, with a search for lower electronic states, 4 runs (70 to 80 atoms): 27 to 490 s each on 16 vCPUs (AMD EPYC, Intel Xeon).", "a search for a fragment's poses with the learned potential PET-MAD (74 atoms): 1,242 s on 16 vCPUs (Intel Xeon).", "a search for a step's saddles with the learned potential PET-MAD, 2 runs (74 to 80 atoms): 701 to 909 s each on 16 vCPUs (AMD EPYC).", "a search for a fragment's poses among spectators with the learned potential PET-MAD (80 atoms): 877 s on 16 vCPUs (Intel Xeon).", "rev-vdW-DF2 search for a saddle and its ends in our DFT code, with the learned potential PET-MAD choosing the steps (80 atoms): 641 s on 16 vCPUs (AMD EPYC).", "r²SCAN+rVV10 single point on a slab in our DFT code, with a search for lower electronic states, 2 runs (70 to 80 atoms): 138 to 163 s each on 16 vCPUs (Intel Xeon).", "optB88-vdW single point on a slab in our DFT code, with a search for lower electronic states, 2 runs (70 to 80 atoms): 39 to 74 s each on 16 vCPUs (Intel Xeon).", "RPBE single point on a slab in our DFT code, with a search for lower electronic states, 2 runs (70 to 80 atoms): 29 to 68 s each on 16 vCPUs (AMD EPYC, Intel Xeon).", "rev-vdW-DF2 force constants of an adsorbate by finite differences in our DFT code, 2 runs (80 atoms): 366 to 1,188 s each on 16 vCPUs (AMD EPYC, Intel Xeon)."]}